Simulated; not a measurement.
{"formula": "Mo2(PO4)(P2O7)", "space_group": "C2", "property": "orbital make-up of the electronic states", "method": {"name": "r²SCAN+U (U = 2.7 eV on Mo), with Löwdin's projections of the states", "program": "our DFT code", "known_error": "In our tests on eleven compounds of Cr to Ni, VASP's U, which acts on other orbitals than our DFT code's, gave the d states 1 to 9 points more of the valence edge, in one made the lowest empty state another band's, and moved the d states' centre up by up to 0.4 eV and the anion's p down by up to 0.6 in the five where those were compared, while another choice of orbitals often changes a share by 10 to 60% of itself."}, "notes": ["Our DFT code projects the states on free atoms' orbitals, made orthogonal by Löwdin's method, and our own script averages over energy, so counts and shares are approximate.", "A shell's centre is the mean energy of the middle 80% of its filled states, over all its element's atoms, and its marks are the means around their 10% and 90% points. Its count includes its share of the bonds, so a formally empty shell has one too.", "What a shell has below the lowest energy that is counted, as in the 2s bands of N, O and F, is left out, so its count can be short.", "Energies are from the valence-band top, and states are counted down to −12 eV. A shell may have gaps between its marks, so its centre is a mean and needn't be a level. Weight in a distant band can pull a mark far out, and the centre too.", "The U lowers the filled states of the shell that it acts on and raises the empty ones, so these figures depend on its size.", "The shares of the highest filled and the lowest empty state are means over any states that are degenerate with them. Those within 0.3 eV can differ, since a flatter band nearby can outweigh that state.", "The rest of the states lies in shells that aren't named, such as most elements' outer s, or in no orbital, as between the atoms. Most metals' empty p shells aren't projected on, so their neighbours' counts and shares take in part of that weight.", "The remaining notes are on the crystal's structure and ground state.", "The gap in r²SCAN+U may be too narrow, but a U on Mo or W can also open a gap in a crystal that is really a metal.", "r²SCAN+U can choose the wrong magnetic order, or give one to a crystal that really has none."], "caution": "The crystal's structure or ground state is in some doubt; see the notes after the results.", "structure": {"cell": {"a": 11.88, "b": 8.754, "c": 9.089, "beta": 113.79}, "sites": [["Mo", "4c", 0.1223, 0, 0.2877], ["Mo", "4c", 0.1283, 0.5206, 0.7887], ["P", "2a", 0, 0.7222, 0], ["P", "2b", 0, 0.8007, 0.5], ["P", "4c", 0.1077, 0.3246, 0.4596], ["P", "4c", 0.1085, 0.2012, 0.9653], ["O", "2a", 0, 0.2792, 0], ["O", "2b", 0, 0.2496, 0.5], ["O", "4c", 0.0498, 0.0934, 0.8242], ["O", "4c", 0.0498, 0.4322, 0.3206], ["O", "4c", 0.0757, 0.8259, 0.1448], ["O", "4c", 0.0804, 0.7106, 0.6449], ["O", "4c", 0.0866, 0.9056, 0.4543], ["O", "4c", 0.0904, 0.6268, 0.9619], ["O", "4c", 0.1765, 0.1928, 0.4256], ["O", "4c", 0.1824, 0.1082, 0.1214], ["O", "4c", 0.1845, 0.3253, 0.9399], ["O", "4c", 0.1911, 0.409, 0.6151]], "relaxed_in": "r²SCAN+U (U = 2.7 eV on Mo)", "starting_structure": "a calculated one from the Materials Project"}, "values": {"filled_shells": {"Mo 4d": {"electrons_per_atom": 3.9, "centre_eV": -3.58, "lower_mark_eV": -8.0, "upper_mark_eV": -0.3}, "P 3p": {"electrons_per_atom": 1.1, "centre_eV": -6.9, "lower_mark_eV": -9.8, "upper_mark_eV": -3.5}, "O 2p": {"electrons_per_atom": 5.0, "centre_eV": -4.64, "lower_mark_eV": -8.3, "upper_mark_eV": -2.1}}, "shares_within_0.3_eV_of_the_valence_band_top_percent": {"Mo 4d": 54, "O 2p": 42, "P 3p": 2, "the rest": 3}, "shares_within_0.3_eV_of_the_conduction_band_bottom_percent": {"Mo 4d": 66, "O 2p": 28, "P 3p": 2, "the rest": 4}, "shares_of_the_highest_filled_state_percent": {"Mo 4d": 50, "O 2p": 46, "P 3p": 1, "the rest": 2}, "shares_of_the_lowest_empty_state_percent": {"Mo 4d": 68, "O 2p": 26, "P 3p": 2, "the rest": 4}}, "ground_state": {"method": "r²SCAN+U", "program": "our DFT code", "energy_above_hull_meV_per_atom": 20, "magnetic_order": "antiferromagnetic"}, "notes_on_the_results": {"notes": ["The remaining notes are on the crystal's structure and ground state.", "The electrons with a U may settle in several states, and this is the lowest that a search found in this cell.", "A U works against bonds between atoms of Mo or W, and favours moments in their place: in our tests with r²SCAN, it removed the pairs of MoO₂'s measured structure, and took the real La₂Mo₂O₇ from 9 to 67 meV per atom above the hull. Here such atoms have moments and lie near enough to bond, so those moments, the structure and any gap may be false, and the crystal may seem more stable than it is."]}, "run_times": {"this_property": ["Our DFT code, r²SCAN+U single point with density of states (64 atoms, 48 k-points, 245-point k-mesh for the density of states, spin-polarised): 21 min on 16 vCPUs (AMD EPYC)."]}}